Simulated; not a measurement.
{"formula": "RbPaS3", "space_group": "Pm-3m", "property": "band gap", "method": {"name": "HSE06, without phonons or spin–orbit coupling, but for the values that name the coupling", "program": "dft", "known_error": "In our three tests on gaps that end in an empty f level, HSE06 without spin–orbit coupling lay 0 to 1.1 eV above the measured optical gap."}, "notes": ["The change that spin–orbit coupling makes to the gap is from HSE06 made self-consistent with it.", "The remaining notes are on the crystal's structure and ground state.", "Few compounds of Pa have been made, so a missing competing phase is likelier than usual."], "structure": {"cell": {"a": 5.238}, "sites": [["Rb", "1a", 0, 0, 0], ["Pa", "1b", 0.5, 0.5, 0.5], ["S", "3c", 0, 0.5, 0.5]], "relaxed_in": "r²SCAN+rVV10", "starting_structure": "a calculated one from the Open Quantum Materials Database"}, "values": {"band_gap_eV": 2.13, "gap_type": "direct", "valence_top_at": "R", "conduction_bottom_at": "R", "least_direct_gap_eV": 2.13, "band_gap_with_spin_orbit_eV": 1.89, "least_direct_gap_with_spin_orbit_eV": 1.89}, "ground_state": {"method": "r²SCAN+rVV10", "program": "dft", "energy_above_hull_meV_per_atom": 0, "band_gap_eV": 1.5, "band_gap_with_spin_orbit_eV": 1.22, "magnetic_order": "none"}, "run_times": {"this_property": ["HSE06 single point with band energies (5 atoms, 5×5×5 k-mesh, bands at 3 k-points): 28 s on 16 vCPUs (AMD EPYC).", "HSE06 single point (5 atoms, 32 k-points): 8 s on 16 vCPUs (AMD EPYC).", "HSE06+SOC single point (5 atoms, 32 k-points): 21 s on 16 vCPUs (AMD EPYC).", "Together these used 15 vCPU-minutes."]}}